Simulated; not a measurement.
{"series": "infrared bands: dissociative adsorption, as the top layers change (reaction: AsH₃(g) → AsH₂* + H*; crystal: Si; face: (001)-2×1; cover of the other sites: none; site: the two atoms of one dimer)", "what_changes": "the top layers", "about": "These values are gathered from the members' own records, and the series may have further members that aren't given here. A pair of members is compared in the methods that have both. The methods disagree on it if two put it in opposite orders, each by more than any stated margin, and it's otherwise too close to tell if one is within that margin. Signs are counted likewise. A percentage is null where the mean size is within the margin. Agreement between methods doesn't show that they're right.", "quantities": [{"quantity": "the harmonic wavenumber of the mean A–H stretch of AH, after the step, in cm⁻¹", "methods_and_checks": ["Plane-wave PAW DFT on slabs in VASP 6.6.1, with each method's force constants at its own minimum, for the atoms around the named group alone. In the quantity's name, M stands for an added group's central atom, A for one of the face's own atoms other than C, N, O or a chalcogen, and Hal for a halogen. A mean is over r²SCAN+rVV10's modes of that motion, by our code's assignment, whatever their phase or intensity, so neither it nor a highest mode need be where a member's band peaks. The other methods' modes are matched to those. Anharmonicity, which these values lack, lowers a stretch of H by about 4%, or more if it's hydrogen-bonded. Against 31 measured bands of groups on semiconductors, r²SCAN+rVV10's wavenumbers (with anharmonicity for stretches of H, and otherwise harmonic) are a median 0.6% off, or 12 cm⁻¹, with 12 too high. 30 are within 6%, and the worst is 7% off. Of 23 differences of 20 cm⁻¹ or more between like bands, 23 have the right sign, and their median error is 30%. That passed our marks, which were a median of 2.5%, nine in ten within 6%, four signs in five, and differences to 50%."], "members": [{"member": "the crystal's own, at the two atoms of one dimer (bare Si and bare Si)", "note": "Here it's the mean Si–H stretch of SiH on three Si.", "r²SCAN+rVV10": 2164.0, "rev-vdW-DF2": 2085.0, "PBEsol": 2099.0}, {"member": "with its top two layers of Ge, at the two atoms of one dimer (bare Ge and bare Ge)", "note": "Here it's the mean Ge–H stretch of GeH on three Ge.", "r²SCAN+rVV10": 2071.0, "rev-vdW-DF2": 1971.0, "PBEsol": 2003.0}], "agreement": {"margin": 10.0, "all methods": {"on_each_member's_sign": {"agree": 2, "disagree": 0}, "on_each_pair's_order": {"agree": 1, "disagree": 0}}, "rev-vdW-DF2 against r²SCAN+rVV10": {"on_each_member's_sign": {"agree": 2, "disagree": 0}, "on_each_pair's_order": {"agree": 1, "disagree": 0}, "mean_difference": -89.5, "mean_absolute_difference_as_percent_of_the_mean_size": 4.2, "mean_absolute_difference_in_changes_between_members_as_percent_of_their_mean_size": 22.6}, "PBEsol against r²SCAN+rVV10": {"on_each_member's_sign": {"agree": 2, "disagree": 0}, "on_each_pair's_order": {"agree": 1, "disagree": 0}, "mean_difference": -66.5, "mean_absolute_difference_as_percent_of_the_mean_size": 3.1, "mean_absolute_difference_in_changes_between_members_as_percent_of_their_mean_size": 3.2}}}, {"quantity": "the harmonic wavenumber of the mean M–H stretch of MH₂, after the step, in cm⁻¹", "methods_and_checks": ["Plane-wave PAW DFT on slabs in VASP 6.6.1, with each method's force constants at its own minimum, for the atoms around the named group alone. In the quantity's name, M stands for an added group's central atom, A for one of the face's own atoms other than C, N, O or a chalcogen, and Hal for a halogen. A mean is over r²SCAN+rVV10's modes of that motion, by our code's assignment, whatever their phase or intensity, so neither it nor a highest mode need be where a member's band peaks. The other methods' modes are matched to those. Anharmonicity, which these values lack, lowers a stretch of H by about 4%, or more if it's hydrogen-bonded. Against 31 measured bands of groups on semiconductors, r²SCAN+rVV10's wavenumbers (with anharmonicity for stretches of H, and otherwise harmonic) are a median 0.6% off, or 12 cm⁻¹, with 12 too high. 30 are within 6%, and the worst is 7% off. Of 23 differences of 20 cm⁻¹ or more between like bands, 23 have the right sign, and their median error is 30%. That passed our marks, which were a median of 2.5%, nine in ten within 6%, four signs in five, and differences to 50%."], "members": [{"member": "the crystal's own, at the two atoms of one dimer (bare Si and bare Si)", "note": "Here it's the mean As–H stretch of AsH₂ on Si.", "r²SCAN+rVV10": 2130.0, "rev-vdW-DF2": 2036.0, "PBEsol": 2048.0}, {"member": "with its top two layers of Ge, at the two atoms of one dimer (bare Ge and bare Ge)", "note": "Here it's the mean As–H stretch of AsH₂ on Ge.", "r²SCAN+rVV10": 2132.0, "rev-vdW-DF2": 2034.0, "PBEsol": 2035.0}], "agreement": {"margin": 10.0, "all methods": {"on_each_member's_sign": {"agree": 2, "disagree": 0}, "on_each_pair's_order": {"agree": 0, "disagree": 0, "too_close_to_tell": 1}}, "rev-vdW-DF2 against r²SCAN+rVV10": {"on_each_member's_sign": {"agree": 2, "disagree": 0}, "on_each_pair's_order": {"agree": 0, "disagree": 0, "too_close_to_tell": 1}, "mean_difference": -96.0, "mean_absolute_difference_as_percent_of_the_mean_size": 4.5, "mean_absolute_difference_in_changes_between_members_as_percent_of_their_mean_size": null}, "PBEsol against r²SCAN+rVV10": {"on_each_member's_sign": {"agree": 2, "disagree": 0}, "on_each_pair's_order": {"agree": 0, "disagree": 0, "too_close_to_tell": 1}, "mean_difference": -89.5, "mean_absolute_difference_as_percent_of_the_mean_size": 4.2, "mean_absolute_difference_in_changes_between_members_as_percent_of_their_mean_size": null}}}, {"quantity": "the harmonic wavenumber of the mean scissor of MH₂, after the step, in cm⁻¹", "methods_and_checks": ["Plane-wave PAW DFT on slabs in VASP 6.6.1, with each method's force constants at its own minimum, for the atoms around the named group alone. In the quantity's name, M stands for an added group's central atom, A for one of the face's own atoms other than C, N, O or a chalcogen, and Hal for a halogen. A mean is over r²SCAN+rVV10's modes of that motion, by our code's assignment, whatever their phase or intensity, so neither it nor a highest mode need be where a member's band peaks. The other methods' modes are matched to those. Anharmonicity, which these values lack, lowers a stretch of H by about 4%, or more if it's hydrogen-bonded. Against 31 measured bands of groups on semiconductors, r²SCAN+rVV10's wavenumbers (with anharmonicity for stretches of H, and otherwise harmonic) are a median 0.6% off, or 12 cm⁻¹, with 12 too high. 30 are within 6%, and the worst is 7% off. Of 23 differences of 20 cm⁻¹ or more between like bands, 23 have the right sign, and their median error is 30%. That passed our marks, which were a median of 2.5%, nine in ten within 6%, four signs in five, and differences to 50%."], "members": [{"member": "the crystal's own, at the two atoms of one dimer (bare Si and bare Si)", "note": "Here it's the mean scissor of AsH₂ on Si.", "r²SCAN+rVV10": 970.0, "rev-vdW-DF2": 939.0, "PBEsol": 926.0}, {"member": "with its top two layers of Ge, at the two atoms of one dimer (bare Ge and bare Ge)", "note": "Here it's the mean scissor of AsH₂ on Ge.", "r²SCAN+rVV10": 970.0, "rev-vdW-DF2": 939.0, "PBEsol": 926.0}], "agreement": {"margin": 10.0, "all methods": {"on_each_member's_sign": {"agree": 2, "disagree": 0}, "on_each_pair's_order": {"agree": 0, "disagree": 0, "too_close_to_tell": 1}}, "rev-vdW-DF2 against r²SCAN+rVV10": {"on_each_member's_sign": {"agree": 2, "disagree": 0}, "on_each_pair's_order": {"agree": 0, "disagree": 0, "too_close_to_tell": 1}, "mean_difference": -31.0, "mean_absolute_difference_as_percent_of_the_mean_size": 3.2, "mean_absolute_difference_in_changes_between_members_as_percent_of_their_mean_size": null}, "PBEsol against r²SCAN+rVV10": {"on_each_member's_sign": {"agree": 2, "disagree": 0}, "on_each_pair's_order": {"agree": 0, "disagree": 0, "too_close_to_tell": 1}, "mean_difference": -44.0, "mean_absolute_difference_as_percent_of_the_mean_size": 4.5, "mean_absolute_difference_in_changes_between_members_as_percent_of_their_mean_size": null}}}]}